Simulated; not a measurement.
{"formula": "V4GaAl3", "space_group": "C2/m", "property": "magnetocrystalline anisotropy and orbital moments", "method": {"name": "r²SCAN with spin–orbit coupling, in the projected form, by second variation, summed by tetrahedra, without the spins' canting", "program": "dft", "known_error": "On 20 ferromagnetic metals in our tests, given their measured structures and orders, it had the measured easy direction for 16 and the anisotropy constant within a factor of two for 10, but another order can reverse its sign. r²SCAN has no unique form for spins that can tilt. On 60 random magnets with small cells, in the DFT code but with smearing, older PAW data and coarser k-meshes, the spin–orbit part in its multicollinear form, which we trust less, differed from the projected form's by a median of 21%, and had the other sign for 6."}, "notes": ["In the calculated order, spins are opposed in all of the V2–V2 pairs at 2.68 Å and in all of the V1–V2 pairs at 2.69 Å. An element's sites are numbered as they come in the structure. The real crystal's pattern can be another.", "The anisotropy is for 0 K, and includes the dipolar energy. We haven't tested the orbital moments against measurements.", "The remaining notes are on the crystal's structure and ground state.", "r²SCAN can give a metal moments that are too large, or that the real one lacks, and can choose the wrong order.", "r²SCAN's large moments on V made several metals' volumes over 5% too large in our tests."], "values": {"anisotropy_constant_MJ_per_m3": 0.29, "anisotropy_energy_meV_per_magnetic_atom": 0.052, "easy_axis": "[201]", "direction_is_clear_of_the_k_point_error": true, "orbital_moments_μB": {"spins along [201]": {"V1": -0.013, "V2": -0.014}, "spins along c": {"V1": -0.01, "V2": -0.013}}}, "structure": {"cell": {"a": 9.071, "b": 3.489, "c": 8.168, "beta": 116.79}, "sites": [["V", "4i", 0.2499, 0, 0.3743], ["V", "4i", 0.2508, 0, 0.8761], ["Ga", "2a", 0, 0, 0], ["Al", "2c", 0, 0, 0.5], ["Al", "4i", 0.4996, 0, 0.7502]], "relaxed_in": "r²SCAN", "starting_structure": "a calculated one from the Alexandria database"}, "ground_state": {"method": "r²SCAN", "program": "dft", "energy_above_hull_meV_per_atom": null, "magnetic_order": "antiferromagnetic"}, "notes_on_the_results": {"notes": ["Spin–orbit coupling is added to the collinear state by second variation. In r²SCAN the spin moments within atomic spheres are V1 ±1.53, V2 ±1.54 μB.", "The easiest direction is [201]. Spins along c cost 0.052 meV per magnetic atom more, and along b, the hardest, 0.052. The barrier between the first two is K = 0.287 MJ/m³, to within about 0.011 from the k-points and how they are summed.", "In meV per magnetic atom, the energy along c less that along [201] is made of +0.0319 from spin–orbit coupling in second variation with smearing, −0.0001 from removing the smearing and +0.0199 from the dipolar fields between the atoms (without a sample's shape). Half the change in each element's spin–orbit energy is V +0.0266, Ga +0.0040, Al +0.0013. That splits what two elements cause together equally between them, and would add up to the first part if second order were exact.", "Orbital moments are means over a site's atoms, projected on orthogonalised (Löwdin) atomic orbitals, in second variation, and positive where parallel to the atom's spin.", "The dipolar part is summed over the spin density of the run without spin–orbit coupling. It leaves out each atom's field on itself, taking an atom to be all the points that lie nearest to it. With touching spheres as the atoms, it would be +0.0215 meV per magnetic atom, in place of +0.0199.", "In its projected form, r²SCAN sees the spin density only along the direction that is being tested, so a tilt of the spins away from that direction has no exchange field. Symmetry lets the spins cant when they lie along some of these directions. The projected form leaves out the energy of that canting, which can exceed the whole anisotropy, and reverse its sign.", "The finest k-mesh has 3,072 points. The directions' energies are summed on it by tetrahedra, which have no smearing but converge more slowly with the k-mesh. The density, the spin and orbital moments and the elements' shares have a Gaussian smearing of 0.1 eV. The PAW data and the cutoff, of 429 eV, are the defaults of the DFT code.", "The remaining notes are on the crystal's structure and ground state.", "The energy above the hull isn't given."]}, "run_times": {"this_property": ["r²SCAN single point (8 atoms, 384 k-points, spin-polarised): 53 s on 4 vCPUs (Intel Xeon).", "NumPy and SciPy, dipolar sum over the spin density: 5 s on 4 vCPUs (Intel Xeon).", "r²SCAN single point with force-theorem magnetic anisotropy, continued from the converged state (8 atoms, 384 k-points, 3,072-point k-mesh for the non-self-consistent bands, spin-polarised): 9.5 min on 4 vCPUs (Intel Xeon).", "Together these used 42 vCPU-minutes."]}}